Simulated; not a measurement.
{"formula": "Ba5As2", "space_group": "C2/c", "property": "relaxed structure and formation energy", "method": {"name": "r²SCAN+rVV10", "program": "dft", "known_error": "On compounds with a large volume per atom in our tests, it missed measured formation enthalpies by 0.06 eV per atom and volumes by 1.7% on average. Its competing phases and elements may have used any of our builds. Put on one zero, their energies agreed within 0.13 meV per atom in nine of ten, but about one magnetic run in fifty ended in another state."}, "notes": ["A learned potential took the relaxation's first steps, and DFT finished it. No distortion of lower symmetry was looked for, except any that an order of spins or orbitals brings, so the crystal may be unstable against one.", "The hull is built from a list of measured and predicted phases of these elements, in the same method. Most of those were relaxed by a learned potential and then loosely by DFT, which in a few left the potential's cell as it was.", "The states at the Fermi level are averaged over about 0.1 eV.", "A label such as Ba1 counts that element's sites, in the structure's order.", "The formation energy is relative to bcc Ba and grey As.", "Our list of phases has no other structure of this formula, so none was compared."], "caution": "Some of these results are doubtful; see the notes after them.", "structure": {"cell": {"a": 18.011, "b": 7.531, "c": 8.738, "beta": 97.59}, "sites": [["Ba", "4e", 0, 0.0876, 0.25], ["Ba", "8f", 0.0883, 0.3945, 0.9234], ["Ba", "8f", 0.2189, 0.0774, 0.33], ["As", "8f", 0.1061, 0.1941, 0.5893]], "relaxed_in": "r²SCAN+rVV10", "before_relaxation": {"source": "a calculated one from the Alexandria database", "space_group": "C2/c", "cell": {"a": 18.355, "b": 7.661, "c": 8.785, "beta": 97.28}, "sites": [["Ba", "4e", 0, 0.0798, 0.25], ["Ba", "8f", 0.0902, 0.4008, 0.9191], ["Ba", "8f", 0.2165, 0.0794, 0.3196], ["As", "8f", 0.1072, 0.1964, 0.5861]]}}, "values": {"formation_energy_eV_per_atom": -0.951, "energy_above_hull_meV_per_atom": 31, "cohesive_energy_eV_per_atom": 3.42, "band_gap_eV": 0.0, "states_at_fermi_level_per_eV_per_atom": 0.5, "unenhanced_sommerfeld_coefficient_mJ_per_K2_per_mol_of_atoms": 1.19, "density_g_per_cm3": 4.73, "volume_Å3_per_atom": 41.96, "magnetic_order": "ferromagnetic", "kind_of_order_is_decided_in_this_method": false, "net_moment_μB_per_formula_unit": 1.98, "dimensions_of_bonding": 3, "is_polar": false, "nearest_neighbours_Å": {"Ba–As": 3.29}, "neighbours": {"Ba1": "4 As (2 at 3.29 and 2 at 3.40 Å) [BaAs₄, with angles of 94, 100, 103 and 153°]", "Ba2": "3 As (1 at 3.34, 1 at 3.42 and 1 at 3.80 Å) [BaAs₃, with angles of 89, 114 and 140°]", "Ba3": "3 As (1 at 3.35, 1 at 3.41 and 1 at 3.58 Å) [BaAs₃, flat, with angles of 102, 110 and 148°]", "As": "8 Ba at 3.29 to 3.80 Å"}, "shortest_distances_of_other_pairs_Å": {"Ba–Ba": 3.91}, "lowest_mixture_of_other_formulas": [{"formula": "Ba5As3", "space_group": "P6_3/mcm", "share_of_atoms": 0.762, "formation_energy_eV_per_atom": -1.288, "structure_is_from": "the Materials Project"}, {"formula": "Ba", "share_of_atoms": 0.238}], "energy_above_that_mixture_meV_per_atom": 31}, "notes_on_the_results": {"notes": ["A rougher run with slight opposed spins ended close enough in energy to parallel spins that those may not be the lowest, so the kind of order isn't decided.", "Through its 4 As, Ba1 shares edges with 6 Ba, and corners with 16 Ba (Ba–As–Ba 70 to 141°). Through its 3 As, Ba2 shares edges with 3 Ba, and corners with 15 Ba (Ba–As–Ba 70 to 148°). Through its 3 As, Ba3 shares edges with 2 Ba, and corners with 17 Ba (Ba–As–Ba 71 to 148°).", "The relaxed crystal is itself among the listed phases, one from Alexandria.", "DFT often gives a metal weak moments that the real one lacks, so this one's may not be real."]}, "run_times": {"relaxation_and_ground_state": ["The learned potential PET-MAD, first guess at the structure, which DFT may not use (14 atoms): 10 s on 4 vCPUs (AMD EPYC).", "r²SCAN+rVV10 single point (14 atoms, 18 k-points, spin-polarised): 39 s on 4 vCPUs (AMD EPYC).", "r²SCAN+rVV10 single point, 9 runs (light settings): from 8 s (14 atoms, 60 k-points) to 36 s (14 atoms, 60 k-points, spin-polarised) on 16 vCPUs (AMD EPYC), summing to 3.6 min.", "r²SCAN+rVV10 relaxation, 4 runs (14 atoms): from 19 s (72 k-points, 7 steps) to 87 s (72 k-points, spin-polarised, 7 steps) on 16 vCPUs (AMD EPYC), summing to 3.1 min.", "r²SCAN+rVV10 single point with band energies, 2 runs (14 atoms, 162 k-points, spin-polarised): 62 s (bands at 33 k-points) and 99 s (bands at 121 k-points) on 16 vCPUs (AMD EPYC).", "Together these used 2.6 vCPU-hours."]}}